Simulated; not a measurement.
{"formula": "CdAl2Te2Se2", "space_group": "P1", "property": "orbital make-up of the electronic states", "method": {"name": "r²SCAN+rVV10, with Löwdin's projections of the states", "program": "our DFT code", "known_error": "In our tests on 61 crystals, our DFT code and VASP agreed within 0.05 eV on a centre and 1 point on a share nine times in ten, but another choice of orbitals often changes a share by 10 to 60% of itself, and typically moves a centre by 0.1 eV, or by 0.3 for an early metal's d and 0.7 for a metal's p."}, "notes": ["Our DFT code projects the states on free atoms' orbitals, made orthogonal by Löwdin's method, and our own script averages over energy, so counts and shares are approximate.", "A shell's centre is the mean energy of the middle 80% of its filled states, over all its element's atoms, and its marks are the means around their 10% and 90% points. Its count includes its share of the bonds, so a formally empty shell has one too.", "In our tests against measurement (in arXiv:1505.05245 and arXiv:2007.11150), r²SCAN put the d states of Zn and Cd 1.6 to 3.2 eV too high.", "Energies are from the valence-band top, and states are counted down to −17 eV. A shell may have gaps between its marks, so its centre is a mean and needn't be a level. Weight in a distant band can pull a mark far out, and the centre too.", "The shares of the highest filled and the lowest empty state are means over any states that are degenerate with them. Those within 0.3 eV can differ, since a flatter band nearby can outweigh that state.", "These states are calculated without spin–orbit coupling, which would split Se 4p and Te 5p.", "The remaining notes are on the crystal's structure and ground state.", "The gap in r²SCAN+rVV10 is typically 20 to 30% too narrow, by our tests."], "caution": "Some of these results are doubtful; see the notes after them.", "values": {"filled_shells": {"Cd 4d": {"electrons_per_atom": 10.0, "centre_eV": -8.11, "lower_mark_eV": -8.2, "upper_mark_eV": -8.0}, "Al 3p": {"electrons_per_atom": 1.8, "centre_eV": null, "lower_mark_eV": null, "upper_mark_eV": -1.4}, "Te 5s": {"electrons_per_atom": 1.7, "centre_eV": -10.53, "lower_mark_eV": -11.0, "upper_mark_eV": -6.1}, "Te 5p": {"electrons_per_atom": 4.6, "centre_eV": -1.84, "lower_mark_eV": -4.5, "upper_mark_eV": -0.3}, "Se 4p": {"electrons_per_atom": 4.7, "centre_eV": -2.48, "lower_mark_eV": -5.0, "upper_mark_eV": -0.8}}, "shares_within_0.3_eV_of_the_valence_band_top_percent": {"Te 5p": 69, "Se 4p": 20, "Al 3p": 4, "Te 5s": 2, "Cd 4d": 1, "the rest": 4}, "shares_within_0.3_eV_of_the_conduction_band_bottom_percent": {"Te 5p": 10, "Se 4p": 9, "Te 5s": 8, "Al 3p": 7, "the rest": 66}, "shares_of_the_highest_filled_state_percent": {"Te 5p": 76, "Se 4p": 14, "Al 3p": 3, "Te 5s": 2, "Cd 4d": 1, "the rest": 4}, "shares_of_the_lowest_empty_state_percent": {"Te 5s": 9, "Te 5p": 9, "Se 4p": 8, "Al 3p": 1, "the rest": 73}}, "structure": {"cell": {"a": 5.953, "b": 6.022, "c": 6.965, "alpha": 114.32, "beta": 114.47, "gamma": 90.21}, "sites": [["Cd", "1a", 0, 0, 0], ["Al", "1a", 0.5025, 0.4677, 0.0066], ["Al", "1a", 0.7276, 0.2385, 0.5041], ["Te", "1a", 0.1347, 0.5877, 0.7221], ["Te", "1a", 0.8833, 0.8513, 0.2861], ["Se", "1a", 0.3962, 0.3838, 0.2713], ["Se", "1a", 0.5955, 0.1207, 0.7388]], "relaxed_in": "r²SCAN+rVV10", "starting_structure": "a calculated one from the Open Quantum Materials Database"}, "ground_state": {"method": "r²SCAN+rVV10", "program": "our DFT code", "energy_above_hull_meV_per_atom": 18, "magnetic_order": "none"}, "notes_on_the_results": {"notes": ["Part of Al 3p lies far down, among the s bands, which pull its lower mark down to −12.4 eV, and can pull its centre too, which comes out at −5.03 eV, so neither is given as a value.", "The rest of the states lies in shells that aren't named, such as most elements' outer s, or in no orbital, as between the atoms. At the conduction-band bottom it is so large that the named shells are a poor description. Most metals' empty p shells aren't projected on, so their neighbours' counts and shares take in part of that weight."]}, "run_times": {"this_property": ["Our DFT code, r²SCAN+rVV10 single point with density of states (7 atoms, 5×5×5 k-mesh, 1,210-point k-mesh for the density of states): 33 s on 16 vCPUs (AMD EPYC)."]}}